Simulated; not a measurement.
{"series": "Loss of Br from MoBrₙO₄₋ₙ as a radical, in the gas", "what_changes": "the number of Br ligands, n", "about": "These values are gathered from the members' own records, and the series may have further members that aren't given here. A pair of members is compared in the methods that have both. The methods disagree on it if two put it in opposite orders, each by more than any stated margin, and it's otherwise too close to tell if one is within that margin. Signs are counted likewise. A percentage is null where the mean size is within the margin. Agreement between methods doesn't show that they're right.", "quantities": [{"quantity": "the reaction's enthalpy at 298 K, in kJ/mol", "methods_and_checks": ["Single points, in Gaussian bases, on PBE0-D3(BJ) structures, with shared vibrational and spin–orbit terms. CCSD(T) is in a triple-zeta basis, with MP2's correction to quadruple zeta. A member may never have been made. The check that follows covers only the members that are marked as within it. On 30 measured transition metals' bond enthalpies (nearly all to F, Cl or methyl, and none of them to Zr or Hf), ωB97M-V is off by a mean of 18 kJ/mol (4.8%), and passes the marks that were set beforehand."], "members": [{"member": "MoO2Br2", "note": "It's within the check.", "ωB97M-V": 329.2, "PBE0-D3(BJ)": 350.4, "r²SCAN-D4": 367.1, "ωB97M(2)": 354.9, "CCSD(T)": 346.5}, {"member": "MoOBr3", "note": "It's within the check.", "ωB97M-V": 244.7, "PBE0-D3(BJ)": 268.6, "r²SCAN-D4": 291.4, "ωB97M(2)": 271.5, "CCSD(T)": 261.5}, {"member": "MoBr4", "note": "It's within the check.", "ωB97M-V": 254.9, "PBE0-D3(BJ)": 278.6, "r²SCAN-D4": 301.0, "ωB97M(2)": 282.0, "CCSD(T)": 270.9}], "agreement": {"margin": 4.0, "all methods": {"on_each_member's_sign": {"agree": 3, "disagree": 0}, "on_each_pair's_order": {"agree": 3, "disagree": 0}}, "PBE0-D3(BJ) against ωB97M-V": {"on_each_member's_sign": {"agree": 3, "disagree": 0}, "on_each_pair's_order": {"agree": 3, "disagree": 0}, "mean_difference": 22.9, "mean_absolute_difference_as_percent_of_the_mean_size": 8.3, "mean_absolute_difference_in_changes_between_members_as_percent_of_their_mean_size": 3.2}, "r²SCAN-D4 against ωB97M-V": {"on_each_member's_sign": {"agree": 3, "disagree": 0}, "on_each_pair's_order": {"agree": 3, "disagree": 0}, "mean_difference": 43.6, "mean_absolute_difference_as_percent_of_the_mean_size": 15.8, "mean_absolute_difference_in_changes_between_members_as_percent_of_their_mean_size": 10.4}, "ωB97M(2) against ωB97M-V": {"on_each_member's_sign": {"agree": 3, "disagree": 0}, "on_each_pair's_order": {"agree": 3, "disagree": 0}, "mean_difference": 26.5, "mean_absolute_difference_as_percent_of_the_mean_size": 9.6, "mean_absolute_difference_in_changes_between_members_as_percent_of_their_mean_size": 1.7}, "CCSD(T) against ωB97M-V": {"on_each_member's_sign": {"agree": 3, "disagree": 0}, "on_each_pair's_order": {"agree": 3, "disagree": 0}, "mean_difference": 16.7, "mean_absolute_difference_as_percent_of_the_mean_size": 6.0, "mean_absolute_difference_in_changes_between_members_as_percent_of_their_mean_size": 1.5}}}, {"quantity": "the length of the bond that breaks, in Å", "methods_and_checks": ["Relaxed in PBE0-D3(BJ), in the DFT code. On 33 measured gas-phase bond lengths, PBE0-D3(BJ) is off by a mean of 0.009 Å (0.5%), and passes the marks that were set beforehand."], "members": [{"member": "MoO2Br2", "PBE0-D3(BJ)": 2.392}, {"member": "MoOBr3", "PBE0-D3(BJ)": 2.392}, {"member": "MoBr4", "PBE0-D3(BJ)": 2.37}]}]}